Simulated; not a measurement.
{"formula": "Sn2O(CN2)", "space_group": "Pccn", "property": "band gap", "method": {"name": "HSE06, without phonons or spin–orbit coupling, but for the values that name the coupling", "program": "dft", "known_error": "In our tests on 150 semiconductors to which it gave 1 to 4 eV, HSE06 missed the measured gap by 0.3 eV on average, and was up to about 1 eV too narrow in ionic ones."}, "notes": ["HSE06's band edges were sought on its k-mesh, at points where the ground state's bands lie at or near their edges, and where its own levels pointed to a narrower gap. So a place that symmetry doesn't fix is usually taken from those bands, and is only rough.", "The change that spin–orbit coupling makes to the gap is from HSE06 made self-consistent with it.", "Coordinates of k are in the reciprocal axes of the conventional cell."], "values": {"band_gap_eV": 1.99, "gap_type": "indirect", "valence_top_at": "Γ", "conduction_bottom_at": "near k = (0, 0, 0.4)", "least_direct_gap_eV": 2.35, "least_direct_gap_at": "near k = (0, 0, 0.22)", "band_gap_with_spin_orbit_eV": 1.99, "least_direct_gap_with_spin_orbit_eV": 2.34}, "structure": {"cell": {"a": 5.46, "b": 13.506, "c": 5.561}, "sites": [["Sn", "8e", 0.0476, 0.1505, 0.4651], ["C", "4a", 0, 0, 0], ["O", "4c", 0.25, 0.25, 0.2504], ["N", "8e", 0.1231, 0.0665, 0.0874]], "relaxed_in": "r²SCAN", "starting_structure": "a calculated one from the Materials Cloud three-dimensional crystals database, as copied in the data set Massive Atomic Diversity"}, "ground_state": {"method": "r²SCAN", "program": "dft", "energy_above_hull_meV_per_atom": 78, "band_gap_eV": 1.58, "band_gap_with_spin_orbit_eV": 1.57, "magnetic_order": "none"}, "run_times": {"this_property": ["HSE06 single point with band energies, 2 runs (24 atoms): 25 s (12 k-points, bands at 2 k-points) and 65 s (24 k-points, bands at 3 k-points) on 16 vCPUs (AMD EPYC).", "HSE06+SOC single point with band energies (24 atoms, 12 k-points, bands at 2 k-points): 1.7 min on 32 vCPUs (AMD EPYC).", "Together these used 79 vCPU-minutes."]}}